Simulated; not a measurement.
{"formula": "MgIr2B2", "space_group": "I4/mmm", "property": "orbital make-up of the electronic states", "method": {"name": "r²SCAN, with Löwdin's projections of the states", "program": "our DFT code", "known_error": "In our tests on 61 crystals, our DFT code and VASP agreed within 0.05 eV on a centre and 1 point on a share nine times in ten, but another choice of orbitals often changes a share by 10 to 60% of itself, and typically moves a centre by 0.1 eV, or by 0.3 for an early metal's d and 0.7 for a metal's p."}, "notes": ["Our DFT code projects the states on free atoms' orbitals, made orthogonal by Löwdin's method, and our own script averages over energy, so counts and shares are approximate.", "A shell's centre is the mean energy of the middle 80% of its filled states, over all its element's atoms, and its marks are the means around their 10% and 90% points. Its count includes its share of the bonds, so a formally empty shell has one too.", "Energies are from the Fermi level, and states are counted down to −12 eV, or −17 for B 2p. A shell may have gaps between its marks, so its centre is a mean and needn't be a level. Weight in a distant band can pull a mark far out, and the centre too.", "Densities of states are of both spins, and are converged to about 5%, except beside narrow peaks and in dips. Those at the Fermi level are averaged over about 0.1 eV, so beside a steep edge they take in its tail.", "The rest of the states lies in shells that aren't named, such as most elements' outer s, or in no orbital, as between the atoms. Most metals' empty p shells aren't projected on, so their neighbours' counts and shares take in part of that weight.", "These states are calculated without spin–orbit coupling, which would split Ir 5d."], "values": {"filled_shells": {"Ir 5d": {"electrons_per_atom": 8.0, "centre_eV": -3.48, "lower_mark_eV": -6.8, "upper_mark_eV": -1.1}, "B 2p": {"electrons_per_atom": 2.6, "centre_eV": -4.48, "lower_mark_eV": -7.8, "upper_mark_eV": -1.3}}, "states_at_the_fermi_level_per_eV_per_atom": 0.13, "mean_states_per_eV_per_atom_in_ranges_from_the_fermi_level": {"−1.5 to 0 eV": 0.51, "−0.3 to 0 eV": 0.16, "0 to 0.3 eV": 0.088, "0 to 1.5 eV": 0.17}, "shares_at_the_fermi_level_percent": {"Ir 5d": 73, "B 2p": 18, "the rest": 9}, "states_at_the_fermi_level_per_eV_per_atom_of_its_element": {"Ir 5d": 0.24, "B 2p": 0.059}}, "structure": {"cell": {"a": 3.825, "c": 8.144}, "sites": [["Mg", "2a", 0, 0, 0], ["Ir", "4d", 0, 0.5, 0.25], ["B", "4e", 0, 0, 0.3848]], "relaxed_in": "r²SCAN", "starting_structure": "a calculated one from the Open Quantum Materials Database"}, "ground_state": {"method": "r²SCAN", "program": "our DFT code", "energy_above_hull_meV_per_atom": 12, "magnetic_order": "none"}, "notes_on_the_results": {"notes": ["Within 1.5 eV of the Fermi level the density of states, per eV and atom and averaged over about 0.1 eV, is highest (0.92) at −1.10 eV. Within 1.5 eV of the Fermi level it is lowest (0.072) at +0.30 eV.", "The remaining notes are on the crystal's structure and ground state.", "The crystal lies 12 meV per atom above another structure of this formula, one built by analogy with a form of CaIr₂B₂, in space group Fddd."]}, "run_times": {"this_property": ["Our DFT code, r²SCAN single point with density of states (5 atoms, 10×10×10 k-mesh, 19×19×19 k-mesh for the density of states): 18 s on 4 vCPUs (AMD EPYC)."]}}